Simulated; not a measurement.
{"series": "Core levels after adsorption of WCl5 on bare silicides and aluminides", "what_changes": "the compound", "about": "These values are gathered from the members' own records, and the series may have further members that aren't given here. A pair of members is compared in the methods that have both. The methods disagree on it if two put it in opposite orders, each by more than any stated margin, and it's otherwise too close to tell if one is within that margin. Signs are counted likewise. A percentage is null where the mean size is within the margin. Agreement between methods doesn't show that they're right.", "quantities": [{"quantity": "W 4f7/2 binding energy from the Fermi level, in eV", "methods_and_checks": ["Plane-wave PAW DFT in VASP 6.6.1, as the difference of total energies with and without a core hole, corrected on a surface for the hole's periodic images. Each functional takes the same structure, which r²SCAN+rVV10 in our DFT code relaxed, mostly from a learned potential's proposal. Each element's binding energies are tied to one measured line, so the functionals' agreement on their size shows little, and it's their changes between members that test them. The runs have a frozen core, and on our test molecules r²SCAN's 2p shifts of Al, Si, P and S were on average 6 to 7% larger than all-electron PySCF's, by up to 0.6 eV, and some metals' were off by as large a share or more. A small shift whose initial- and final-state parts nearly cancel can be off by a larger one. A member with unlike atoms of an element gives the sort that its note names. Unless the quantity names an element, that atom can be of another element from one member to the next, as the one that binds comes first. Outside metals each face has its own zero, its vacuum level, so a change of binding energy between faces includes that of their potentials, and spectra wouldn't show it as it stands. Members can differ in their site and coverage, and their own records have the known errors."], "members": [{"member": "bare C54-TiSi₂(001)", "note": "4f7/2 of W in WCl5, bonded to 5 Cl, and to 2 Si and 2 Ti of the surface; its own record has a doubt; its sort is unchecked against measurements", "r²SCAN": 31.77, "RPBE": 31.72, "PBEsol": 31.7}, {"member": "bare CoSi₂(111), ending in a Si–Co–Si trilayer", "note": "4f7/2 of W in WCl5, bonded to 5 Cl, and to Co and 2 Si of the surface; its own record has a doubt; its sort is unchecked against measurements", "r²SCAN": 32.23, "RPBE": 32.2, "PBEsol": 32.15}, {"member": "bare NiSi(010), in the setting Pnma, whose b is the shortest axis", "note": "4f7/2 of W in WCl5, bonded to 5 Cl, and to 2 Si and 2 Ni of the surface; its own record has a doubt; its sort is unchecked against measurements", "r²SCAN": 32.09, "RPBE": 31.98, "PBEsol": 31.92}, {"member": "bare NiAl(110)", "note": "4f7/2 of W in WCl5, bonded to 5 Cl, and to Ni of the surface; its own record has a doubt; its sort is unchecked against measurements", "r²SCAN": 32.09, "RPBE": 32.15, "PBEsol": 32.15}, {"member": "bare RuAl(110)", "note": "4f7/2 of W in WCl5, bonded to 5 Cl, and to Al of the surface; its own record has a doubt; its sort is unchecked against measurements", "r²SCAN": 32.31, "RPBE": 32.21, "PBEsol": 32.21}], "agreement": {"margin": 0.1, "all methods": {"on_each_member's_sign": {"agree": 5, "disagree": 0}, "on_each_pair's_order": {"agree": 6, "disagree": 0, "too_close_to_tell": 4}}, "RPBE against r²SCAN": {"on_each_member's_sign": {"agree": 5, "disagree": 0}, "on_each_pair's_order": {"agree": 6, "disagree": 0, "too_close_to_tell": 4}, "mean_difference": -0.046, "mean_absolute_difference_as_percent_of_the_mean_size": 0.2, "mean_absolute_difference_in_changes_between_members_as_percent_of_their_mean_size": 33.6}, "PBEsol against r²SCAN": {"on_each_member's_sign": {"agree": 5, "disagree": 0}, "on_each_pair's_order": {"agree": 6, "disagree": 0, "too_close_to_tell": 4}, "mean_difference": -0.072, "mean_absolute_difference_as_percent_of_the_mean_size": 0.3, "mean_absolute_difference_in_changes_between_members_as_percent_of_their_mean_size": 40.2}}}, {"quantity": "Cl 2p3/2 binding energy from the Fermi level, in eV", "methods_and_checks": ["Plane-wave PAW DFT in VASP 6.6.1, as the difference of total energies with and without a core hole, corrected on a surface for the hole's periodic images. Each functional takes the same structure, which r²SCAN+rVV10 in our DFT code relaxed, mostly from a learned potential's proposal. Each element's binding energies are tied to one measured line, so the functionals' agreement on their size shows little, and it's their changes between members that test them. The runs have a frozen core, and on our test molecules r²SCAN's 2p shifts of Al, Si, P and S were on average 6 to 7% larger than all-electron PySCF's, by up to 0.6 eV, and some metals' were off by as large a share or more. A small shift whose initial- and final-state parts nearly cancel can be off by a larger one. A member with unlike atoms of an element gives the sort that its note names. Unless the quantity names an element, that atom can be of another element from one member to the next, as the one that binds comes first. Outside metals each face has its own zero, its vacuum level, so a change of binding energy between faces includes that of their potentials, and spectra wouldn't show it as it stands. Members can differ in their site and coverage, and their own records have the known errors."], "members": [{"member": "bare C54-TiSi₂(001)", "note": "2p3/2 of Cl in WCl5, bonded to W, and to Ti of the surface; its sort is unchecked against measurements", "r²SCAN": 198.65, "RPBE": 198.7, "PBEsol": 198.78}, {"member": "bare CoSi₂(111), ending in a Si–Co–Si trilayer", "note": "2p3/2 of Cl in WCl5, bonded to W, and to Si of the surface; its sort is unchecked against measurements", "r²SCAN": 198.94, "RPBE": 198.98, "PBEsol": 199.02}, {"member": "bare NiSi(010), in the setting Pnma, whose b is the shortest axis", "note": "2p3/2 of Cl in WCl5, bonded to W, and to Si of the surface; its sort is unchecked against measurements", "r²SCAN": 199.13, "RPBE": 199.14, "PBEsol": 199.17}, {"member": "bare NiAl(110)", "note": "2p3/2 of Cl in WCl5, bonded to W, and to Al of the surface; its sort is unchecked against measurements", "r²SCAN": 198.68, "RPBE": 198.78, "PBEsol": 198.84}, {"member": "bare RuAl(110)", "note": "2p3/2 of Cl in WCl5, bonded to W, and to Ru of the surface; its own record has a doubt; its sort is unchecked against measurements", "r²SCAN": 198.54, "RPBE": 198.6, "PBEsol": 198.68}], "agreement": {"margin": 0.1, "all methods": {"on_each_member's_sign": {"agree": 5, "disagree": 0}, "on_each_pair's_order": {"agree": 8, "disagree": 0, "too_close_to_tell": 2}}, "RPBE against r²SCAN": {"on_each_member's_sign": {"agree": 5, "disagree": 0}, "on_each_pair's_order": {"agree": 8, "disagree": 0, "too_close_to_tell": 2}, "mean_difference": 0.052, "mean_absolute_difference_as_percent_of_the_mean_size": 0.0, "mean_absolute_difference_in_changes_between_members_as_percent_of_their_mean_size": 13.6}, "PBEsol against r²SCAN": {"on_each_member's_sign": {"agree": 5, "disagree": 0}, "on_each_pair's_order": {"agree": 8, "disagree": 0, "too_close_to_tell": 2}, "mean_difference": 0.11, "mean_absolute_difference_as_percent_of_the_mean_size": 0.1, "mean_absolute_difference_in_changes_between_members_as_percent_of_their_mean_size": 20.4}}}, {"quantity": "shift from the substrate's own line, of a surface atom that the species has changed, in eV", "methods_and_checks": ["Plane-wave PAW DFT in VASP 6.6.1, as the difference of total energies with and without a core hole, corrected on a surface for the hole's periodic images. Each functional takes the same structure, which r²SCAN+rVV10 in our DFT code relaxed, mostly from a learned potential's proposal. Each element's binding energies are tied to one measured line, so the functionals' agreement on their size shows little, and it's their changes between members that test them. The runs have a frozen core, and on our test molecules r²SCAN's 2p shifts of Al, Si, P and S were on average 6 to 7% larger than all-electron PySCF's, by up to 0.6 eV, and some metals' were off by as large a share or more. A small shift whose initial- and final-state parts nearly cancel can be off by a larger one. A member with unlike atoms of an element gives the sort that its note names. Unless the quantity names an element, that atom can be of another element from one member to the next, as the one that binds comes first. Outside metals each face has its own zero, its vacuum level, so a change of binding energy between faces includes that of their potentials, and spectra wouldn't show it as it stands. Members can differ in their site and coverage, and their own records have the known errors."], "members": [{"note": "2p3/2 of surface Si bonded to 3 Co and 3 Si, and to Cl of the species; its sort is unchecked against measurements", "RPBE": 0.31, "PBEsol": 0.31}, {"note": "2p3/2 of surface Ni bonded to 4 Si, and to Cl and W of the species; its sort is unchecked against measurements", "RPBE": -0.77, "PBEsol": -0.75}, {"note": "2p3/2 of surface Ni bonded to 6 Al and 4 Ni, and to W of the species; its sort is unchecked against measurements", "RPBE": 0.31, "PBEsol": 0.31}, {"note": "3d5/2 of surface Ru bonded to 6 Al and 4 Ru, and to Cl of the species; its own record has a doubt; its sort is unchecked against measurements", "RPBE": 0.31, "PBEsol": 0.32}]}]}